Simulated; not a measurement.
{"formula": "Pr3NbO7", "space_group": "Cmcm", "property": "large polarons", "method": {"name": "r²SCAN, by Fröhlich's model and Feynman's solution of it, from the band masses, the Born charges and the vibrations at Γ", "program": "our DFT code", "known_error": "In our tests on six simple semiconductors and halides, the electrons' coupling lay within 20% of the value that follows from measurements in five (listed by Devreese, arXiv:cond-mat/0004497) and was half of it in CuCl (whose measured phonon we took from memory), and holes, edges of d or f bands and compounds of Pb, Bi or Po weren't tested; none of those tests used our PAW files with 4f in the core."}, "notes": ["The remaining notes are on the crystal's structure and ground state.", "Pr is calculated as trivalent, with its 4f electrons held in the core, so their moment and levels are left out. Its PAW file is pslibrary's, regenerated with an added f projector that was set by agreement with VASP.", "Pr's filled 4f level can really lie above the anions' bands, and narrow the gap greatly.", "The gap in r²SCAN is usually too narrow, unless a real 4f level lies inside it."], "caution": "Some of these results are doubtful; see the notes after them.", "structure": {"cell": {"a": 11.085, "b": 7.532, "c": 7.723}, "sites": [["Pr", "4a", 0, 0, 0], ["Pr", "8g", 0.2245, 0.3009, 0.25], ["Nb", "4b", 0, 0.5, 0], ["O", "4c", 0, 0.4304, 0.25], ["O", "8g", 0.1307, 0.0248, 0.25], ["O", "16h", 0.1253, 0.3147, 0.536]], "relaxed_in": "r²SCAN", "starting_structure": "a calculated one from the Materials Project"}, "values": {"electron_frohlich_coupling": null, "electron_polaron_binding_meV": null, "electron_polaron_mass_m_e": null, "hole_frohlich_coupling": null, "hole_polaron_binding_meV": null, "hole_polaron_mass_m_e": null, "mean_longitudinal_polar_phonon_meV": null}, "ground_state": {"method": "r²SCAN", "program": "our DFT code", "energy_above_hull_meV_per_atom": 0, "magnetic_order_without_4f_moments": "none"}, "notes_on_the_results": {"notes": ["A vibration at Γ is imaginary, at 74i cm⁻¹, so the crystal would distort. That vibration's kinetic energy is 83% Pr and 16% O. The model can't be solved with that vibration. ε∞, which doesn't depend on the vibrations, is 4.67."]}, "run_times": {"this_property": ["Our DFT code, r²SCAN DFPT Γ-point phonons, permittivity and Born charges with their ground state (22 atoms, 36 k-points, 192-point k-mesh for the field's response in a reduced basis): 10 min on 16 vCPUs (AMD EPYC).", "Our DFT code, r²SCAN single point with band energies, 2 runs (22 atoms, 36 k-points): 10 s (bands at 56 k-points) and 15 s (bands at 91 k-points) on 16 vCPUs.", "Our DFT code, r²SCAN single point with band energies, 2 runs (22 atoms, 36 k-points): 18 s (bands at 6 k-points) and 29 s (bands at 10 k-points) on 4 vCPUs (Intel Xeon).", "Together these used 2.8 vCPU-hours."]}}